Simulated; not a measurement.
{"formula": "ZrCo2RuB", "space_group": "P4/mmm", "property": "orbital make-up of the electronic states", "method": {"name": "r²SCAN, with Löwdin's projections of the states", "program": "our DFT code", "known_error": "In our tests on 61 crystals, our DFT code and VASP agreed within 0.05 eV on a centre and 1 point on a share nine times in ten, but another choice of orbitals often changes a share by 10 to 60% of itself, and typically moves a centre by 0.1 eV, or by 0.3 for an early metal's d and 0.7 for a metal's p."}, "notes": ["Our DFT code projects the states on free atoms' orbitals, made orthogonal by Löwdin's method, and our own script averages over energy, so counts and shares are approximate.", "A shell's centre is the mean energy of the middle 80% of its filled states, over all its element's atoms, and its marks are the means around their 10% and 90% points. Its count includes its share of the bonds, so a formally empty shell has one too.", "Energies are from the Fermi level, and states are counted down to −12 eV, or −17 for Zr 4d and B 2p. A shell may have gaps between its marks, so its centre is a mean and needn't be a level. Weight in a distant band can pull a mark far out, and the centre too.", "Densities of states are of both spins, and are converged to about 5%, except beside narrow peaks and in dips. Those at the Fermi level are averaged over about 0.1 eV, so beside a steep edge they take in its tail.", "The rest of the states lies in shells that aren't named, such as most elements' outer s, or in no orbital, as between the atoms. Most metals' empty p shells aren't projected on, so their neighbours' counts and shares take in part of that weight.", "The remaining notes are on the crystal's structure and ground state.", "r²SCAN puts the magnetic metals Cr, Fe and Co too low in energy beside many of their compounds, so one that has been made can seem unstable, most of all where that element is among its competing phases.", "r²SCAN can give a metal moments that are too large, or that the real one lacks, and can choose the wrong order."], "values": {"filled_shells": {"Zr 4d": {"electrons_per_atom": 2.9, "centre_eV": -3.04, "lower_mark_eV": -5.3, "upper_mark_eV": -1.4}, "Co 3d": {"electrons_per_atom": 7.9, "centre_eV": -2.3, "lower_mark_eV": -4.4, "upper_mark_eV": -0.9}, "Ru 4d": {"electrons_per_atom": 7.4, "centre_eV": -3.21, "lower_mark_eV": -5.8, "upper_mark_eV": -1.2}, "B 2p": {"electrons_per_atom": 2.7, "centre_eV": -4.73, "lower_mark_eV": -6.5, "upper_mark_eV": -2.0}}, "states_at_the_fermi_level_per_eV_per_atom": 0.38, "mean_states_per_eV_per_atom_in_ranges_from_the_fermi_level": {"−1.5 to 0 eV": 0.85, "−0.3 to 0 eV": 0.3, "0 to 0.3 eV": 0.43, "0 to 1.5 eV": 0.63}, "shares_at_the_fermi_level_percent": {"Co 3d": 66, "Ru 4d": 24, "Zr 4d": 4, "B 2p": 2, "the rest": 5}, "states_at_the_fermi_level_per_eV_per_atom_of_its_element": {"Zr 4d": 0.068, "Co 3d": 0.62, "Ru 4d": 0.45, "B 2p": 0.039}}, "structure": {"cell": {"a": 3.9, "c": 4.066}, "sites": [["Zr", "1a", 0, 0, 0], ["Co", "2e", 0, 0.5, 0.5], ["Ru", "1c", 0.5, 0.5, 0], ["B", "1d", 0.5, 0.5, 0.5]], "relaxed_in": "r²SCAN", "starting_structure": "a calculated one from the Alexandria database"}, "ground_state": {"method": "r²SCAN", "program": "our DFT code", "energy_above_hull_meV_per_atom": 116, "magnetic_order": "antiferromagnetic"}, "notes_on_the_results": {"notes": ["Within 1.5 eV of the Fermi level the density of states, per eV and atom and averaged over about 0.1 eV, is highest (1.95) at −1.15 eV. Within 1.5 eV of the Fermi level it is lowest (0.25) at −0.40 eV."]}, "run_times": {"this_property": ["Our DFT code, r²SCAN single point with density of states (10 atoms, 405 k-points, 2,312-point k-mesh for the density of states, spin-polarised): 22 s on 16 vCPUs (AMD EPYC)."]}}